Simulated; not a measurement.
{"formula": "GaAl5", "space_group": "Cmmm", "property": "electric field gradients and quadrupole couplings", "method": {"name": "r²SCAN", "program": "dft", "known_error": "In our tests on 74 crystals, 83 quadrupole couplings of various elements lay typically 10% from the measured ones, and within 25% four times in five, though small ones can be far off."}, "notes": ["The gradients are for atoms at rest. Vzz is the tensor's principal value of largest size. A coupling is the size of eQVzz/h, for the isotope's tabulated quadrupole moment Q (Stone, IAEA, INDC(NDS)-0833, 2021). A site's number counts its element's sites in the structure's order."], "caution": "Some of these results are doubtful; see the notes after them.", "values": {"sites": {"Ga": {"Vzz_1e21_V_per_m2": 0.48, "asymmetry": 0.83, "isotope": "69Ga", "quadrupole_coupling_size_MHz": 1.98, "highest_NQR_line_MHz": 1.09}, "Al1": {"Vzz_1e21_V_per_m2": -0.88, "asymmetry": 0.13, "Vzz_axis": "along b", "isotope": "27Al", "quadrupole_coupling_size_MHz": 3.13, "highest_NQR_line_MHz": 0.936}, "Al2": {"Vzz_1e21_V_per_m2": -0.23, "asymmetry": 0.35, "Vzz_axis": "along c", "isotope": "27Al", "quadrupole_coupling_size_MHz": 0.8, "highest_NQR_line_MHz": 0.235}, "Al3": {"Vzz_1e21_V_per_m2": -0.42, "asymmetry": 0.14, "Vzz_axis": "along a", "isotope": "27Al", "quadrupole_coupling_size_MHz": 1.49, "highest_NQR_line_MHz": 0.445}}}, "structure": {"cell": {"a": 3.982, "b": 11.972, "c": 4.037}, "sites": [["Ga", "2a", 0, 0, 0], ["Al", "2c", 0.5, 0, 0.5], ["Al", "4i", 0, 0.3322, 0], ["Al", "4j", 0, 0.168, 0.5]], "relaxed_in": "r²SCAN", "starting_structure": "a calculated one from the Alexandria database"}, "ground_state": {"method": "r²SCAN", "program": "dft", "energy_above_hull_meV_per_atom": 32, "magnetic_order": "none"}, "notes_on_the_results": {"notes": ["At Al1, a coarser mesh of k-points changes the gradient by 5%.", "At Al2, a coarser mesh of k-points changes the gradient by 6%.", "At Al3, a coarser mesh of k-points changes the gradient by 9%.", "By Löwdin's projections, Al1's p orbital along the axis of Vzz holds 0.70 electrons, and the two across it 0.64 each on average; Al2's p orbital along the axis of Vzz holds 0.69 electrons, and the two across it 0.67 each on average; Al3's p orbital along the axis of Vzz holds 0.68 electrons, and the two across it 0.66 each on average. These counts move charge from anions to cations, so they compare only between sites with like neighbours, and to about 0.03 electron. In our tests an imbalance of under 0.2 electron followed the gradient poorly.", "At Ga, a coarser mesh of k-points may change the gradient by up to a quarter, or by 0.04 × 10²¹ V/m² where it is small.", "Where the asymmetry is near 1, Vzz's sign and axis say little."]}, "run_times": {"this_property": ["r²SCAN single point with electric field gradients (6 atoms, 4,200 k-points): 7 s on 16 vCPUs (AMD EPYC).", "r²SCAN single point with electric field gradients (6 atoms, 1,920 k-points): 15 s on 4 vCPUs (AMD EPYC).", "r²SCAN single point (6 atoms, 900 k-points): 10 s on 4 vCPUs (AMD EPYC).", "Together these used 3.5 vCPU-minutes."]}}